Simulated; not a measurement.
{"formula": "In2Ga", "space_group": "C2/m", "property": "plasma frequency and Fermi velocity", "method": {"name": "r²SCAN", "program": "The DFT code and BoltzTraP2 26.3.1", "known_error": "In our tests on 28 metals, its plasma frequencies missed the measured ones by 13% in the median and were mostly too high, most of all in the magnets Fe and FeSn, at 1.7 and 2.6 times the measured."}, "notes": ["BoltzTraP2 interpolated the bands from 2101 irreducible k-points. The sums over the Fermi surface are at 300 K, without spin–orbit coupling. The plasma frequency is Drude's, unscreened. All electrons are taken to have one mean free path λ, which isn't calculated. Correlations that make electrons heavier are left out."], "caution": "The crystal's structure or ground state is in some doubt; see the notes after the results.", "structure": {"cell": {"a": 5.566, "b": 3.213, "c": 8.176, "beta": 102.49}, "sites": [["In", "4i", 0.4359, 0, 0.3092], ["Ga", "2a", 0, 0, 0]], "relaxed_in": "r²SCAN", "starting_structure": "a calculated one from the Alexandria database"}, "values": {"plasma_frequency_eV": 9.57, "rms_fermi_velocity_1e5_m_per_s": 14.8, "resistivity_times_mean_free_path_1e-16_ohm_m2": 8.23, "lowest_plasma_frequency_eV": 9.34, "highest_plasma_frequency_eV": 9.96, "resistivity_times_mean_free_path_along_best_axis_1e-16_ohm_m2": 7.63, "resistivity_times_mean_free_path_along_worst_axis_1e-16_ohm_m2": 8.59}, "ground_state": {"method": "r²SCAN", "program": "dft", "energy_above_hull_meV_per_atom": 82, "magnetic_order": "none"}, "notes_on_the_results": {"notes": ["The plasma frequency is 9.96 eV normal to the ab plane, 9.39 along b and 9.34 along a, with a root mean square of 9.57. On their own k-mesh, these sums have 0.38 states per eV and atom at the Fermi level.", "The resistivity times λ is 7.63 × 10⁻¹⁶ Ω m² at 4° from the normal to the ab plane, 8.55 along b and 8.59 at 4° from a, with a harmonic mean of 8.23.", "The remaining notes are on the crystal's structure and ground state.", "The crystal's relaxation moved far from the starting structure.", "The crystal's structure is within 0.1 Å of space group R-3m.", "Started from a learned potential's guess instead, DFT relaxes the crystal into another form, with space group P-3m1 and 24.29 Å³ per atom, which is 18 meV per atom lower.", "Another structure of this formula, one from Alexandria in space group I4/mcm, lies 25 meV per atom below the crystal."]}, "run_times": {"this_property": ["r²SCAN single point with band energies, 4 runs (3 atoms, 676 k-points): from 14 s (bands at 304 k-points) to 18 s (bands at 741 k-points) on 4 vCPUs (Intel Xeon), summing to 62 s.", "r²SCAN single point with band energies (3 atoms, 676 k-points, bands at 2,101 k-points): 16 s on 16 vCPUs (Intel Xeon).", "BoltzTraP2, band interpolation and Boltzmann transport, 3 runs (3 atoms, 4 bands): from 7 s (304 irreducible k-points) to 19 s (2,101 irreducible k-points) on 4 vCPUs (AMD EPYC), summing to 33 s.", "Together these used 11 vCPU-minutes."]}}